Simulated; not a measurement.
{"formula": "Rb2Ag2ZrSeS3", "space_group": "P1", "property": "electric field gradients and quadrupole couplings", "method": {"name": "r²SCAN+rVV10", "program": "dft", "known_error": "In our tests on 74 crystals, 83 quadrupole couplings of various elements lay typically 10% from the measured ones, and within 25% four times in five, though small ones can be far off."}, "notes": ["The gradients are for atoms at rest. Vzz is the tensor's principal value of largest size. A coupling is the size of eQVzz/h, for the isotope's tabulated quadrupole moment Q (Stone, IAEA, INDC(NDS)-0833, 2021). A site's number counts its element's sites in the structure's order.", "The remaining notes are on the crystal's structure and ground state.", "r²SCAN+rVV10 puts Cu's and Ag's filled d levels too high, so such a compound's gap is typically 0.6 to 1.1 eV too narrow, and can close."], "caution": "Some of these results are doubtful; see the notes after them.", "structure": {"cell": {"a": 6.058, "b": 6.074, "c": 7.381, "alpha": 65.92, "beta": 89.3, "gamma": 89.38}, "sites": [["Rb", "1a", 0, 0, 0], ["Rb", "1a", 0.4627, 0.5053, 0.0013], ["Ag", "1a", 0.2332, 0.4906, 0.5097], ["Ag", "1a", 0.7471, 1.0002, 0.5107], ["Zr", "1a", 0.7346, 0.5005, 0.5076], ["Se", "1a", 0.4952, 0.8548, 0.285], ["S", "1a", 0.5081, 0.1665, 0.7199], ["S", "1a", 0.9596, 0.617, 0.7233], ["S", "1a", 0.9651, 0.3786, 0.2937]], "relaxed_in": "r²SCAN+rVV10", "starting_structure": "a calculated one from the Open Quantum Materials Database"}, "values": {"sites": {"Rb1": {"Vzz_1e21_V_per_m2": 1.67, "asymmetry": 0.59, "Vzz_axis": "towards a neighbouring S", "isotope": "87Rb", "quadrupole_coupling_size_MHz": 5.39, "highest_NQR_line_MHz": 2.85}, "Rb2": {"Vzz_1e21_V_per_m2": -1.54, "asymmetry": 0.79, "Vzz_axis": "at 13° to its shortest bond (to S)", "isotope": "87Rb", "quadrupole_coupling_size_MHz": 4.96, "highest_NQR_line_MHz": 2.73}, "Ag1": {"Vzz_1e21_V_per_m2": -3.31, "asymmetry": 0.69}, "Ag2": {"Vzz_1e21_V_per_m2": -3.32, "asymmetry": 0.64}, "Zr": {"Vzz_1e21_V_per_m2": 1.18, "asymmetry": 0.16, "isotope": "91Zr", "quadrupole_coupling_size_MHz": 5.02, "highest_NQR_line_MHz": 1.5}, "Se": {"Vzz_1e21_V_per_m2": 11.6, "asymmetry": 0.66}, "S1": {"Vzz_1e21_V_per_m2": 5.88, "asymmetry": 0.53, "isotope": "33S", "quadrupole_coupling_size_MHz": 9.87, "highest_NQR_line_MHz": 5.16}, "S2": {"Vzz_1e21_V_per_m2": 5.69, "asymmetry": 0.57, "isotope": "33S", "quadrupole_coupling_size_MHz": 9.54, "highest_NQR_line_MHz": 5.02}, "S3": {"Vzz_1e21_V_per_m2": 5.21, "asymmetry": 0.81, "isotope": "33S", "quadrupole_coupling_size_MHz": 8.74, "highest_NQR_line_MHz": 4.83}}}, "ground_state": {"method": "r²SCAN+rVV10", "program": "dft", "energy_above_hull_meV_per_atom": 39, "magnetic_order": "none"}, "notes_on_the_results": {"notes": ["Where the asymmetry is near 1, Vzz's sign and axis say little."]}, "run_times": {"this_property": ["r²SCAN+rVV10 single point with electric field gradients (9 atoms, 160 k-points): 13 s on 16 vCPUs (Intel Xeon)."]}}